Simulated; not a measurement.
{"formula": "Li6UO6", "space_group": "R-3m", "property": "Seebeck coefficient against doping and temperature", "of": {"carriers": "holes"}, "method": {"name": "Boltzmann equation at a constant relaxation time, on HSE06's bands with spin–orbit coupling, as our own script fitted them to its levels and r²SCAN's", "program": "The DFT code and BoltzTraP2 26.3.1", "known_error": "In our only tests with gaps over 1 eV in r²SCAN, on three oxides and TiCoSb, whose gaps reach 2.2 eV, it fell short of all 14 measured coefficients, typically by a third."}, "notes": ["BoltzTraP2 interpolated the bands from 55 k-points that symmetry leaves distinct, and misses further points near the edges by about 1 meV.", "Each mass is that of one parabolic band with as many holes and the same conductivity or Seebeck coefficient.", "The values without an axis are for grains of all orientations side by side.", "While one sign of carrier conducts, the coefficient depends on how the relaxation time changes with energy, and not on its length. The second set of values has scattering in proportion to the density of states, which in doped crystals missed measurements by more, nearly always falling short, and sometimes had the wrong sign.", "Doping only moves the Fermi level in the static crystal's bands, which is crude at 10²¹ per cm³. Phonon drag and polarons are left out, and whether the crystal can be so doped or so heated isn't calculated.", "The remaining notes are on the crystal's structure and ground state.", "Where empty 5f levels set the gap, that in r²SCAN can be far narrower than a hybrid functional's, and we haven't tested it against measurement.", "With spin–orbit coupling a gap in r²SCAN is usually too narrow, so it needn't be nearer the real one than the gap without."], "structure": {"cell": {"a": 8.368, "c": 7.353}, "sites": [["Li", "18f", 0.3551, 0, 0], ["U", "3a", 0, 0, 0], ["O", "18h", 0.1241, 0.8759, 0.1456]], "relaxed_in": "r²SCAN", "starting_structure": "a calculated one from the Materials Project"}, "values": {"net_doping_per_cm3": [1e+18, 1e+19, 1e+20, 1e+21], "seebeck_coefficient_microvolt_per_K": {"300 K": [612, 415, 226, 98], "600 K": [732, 534, 339, 166], "900 K": [786, 588, 391, 201]}, "seebeck_coefficient_with_scattering_by_density_of_states_microvolt_per_K": {"300 K": [544, 347, 160, 19], "600 K": [645, 447, 252, 86], "900 K": [712, 514, 317, 138]}, "seebeck_coefficient_by_axis_microvolt_per_K": {"a": {"300 K": [615, 417, 228, 97], "600 K": [730, 532, 337, 162], "900 K": [782, 584, 386, 196]}, "c": {"300 K": [609, 412, 223, 100], "600 K": [735, 537, 342, 174], "900 K": [794, 595, 398, 209]}}, "conductivity_over_relaxation_time_1e18_per_ohm_m_s": {"300 K": [0.01, 0.1, 1.0, 7.8], "600 K": [0.0079, 0.079, 0.78, 6.7], "900 K": [0.0063, 0.063, 0.62, 5.6]}, "conductivity_over_relaxation_time_by_axis_1e18_per_ohm_m_s": {"a": {"300 K": [0.0097, 0.097, 0.94, 7.6], "600 K": [0.0075, 0.075, 0.74, 6.4], "900 K": [0.0059, 0.059, 0.58, 5.2]}, "c": {"300 K": [0.011, 0.11, 1.1, 8.4], "600 K": [0.0087, 0.087, 0.85, 7.5], "900 K": [0.0071, 0.071, 0.7, 6.5]}}, "fermi_level_below_the_valence_band_top_eV": {"300 K": [-0.12, -0.06, 0.01, 0.11], "600 K": [-0.31, -0.19, -0.07, 0.08], "900 K": [-0.53, -0.35, -0.17, 0.03]}, "conductivity_mass_in_electron_masses": {"300 K": [2.7, 2.7, 2.8, 3.6], "600 K": [3.6, 3.6, 3.6, 4.2], "900 K": [4.5, 4.5, 4.5, 5.0]}, "seebeck_mass_in_electron_masses": {"300 K": [2.5, 2.5, 2.6, 3.5], "600 K": [3.2, 3.2, 3.2, 3.6], "900 K": [3.2, 3.2, 3.2, 3.2]}, "highest_power_factor_over_relaxation_time_1e10_W_per_m_K2_s": {"300 K": 7.6, "600 K": 19, "900 K": 23}, "doping_at_that_power_factor_per_cm3": {"300 K": 1e+21, "600 K": 1e+21, "900 K": 1e+21}, "seebeck_coefficient_at_that_power_factor_microvolt_per_K": {"300 K": 98, "600 K": 166, "900 K": 201}, "with_a_coefficient_of_at_least_100_microvolt_per_K": {"highest_power_factor_over_relaxation_time_1e10_W_per_m_K2_s": {"300 K": 7.4}, "doping_at_that_power_factor_per_cm3": {"300 K": 9e+20}, "seebeck_coefficient_at_that_power_factor_microvolt_per_K": {"300 K": 100}}, "gap_of_these_bands_eV": 3.7}, "ground_state": {"method": "r²SCAN", "program": "dft", "energy_above_hull_meV_per_atom": 0, "magnetic_order": "none"}, "notes_on_the_results": {"notes": ["The bands are r²SCAN's, corrected by a fit to HSE06's own levels at 44 k-points. Near the edges the fit misses a point that is left out of it by about 1 meV, on average.", "The bands have a gap of 3.70 eV, against a gap of 2.03 eV in r²SCAN with spin–orbit coupling. HSE06 places f bands only roughly, so these results would be unreliable if the narrow f bands of U lay near a band edge, which this calculation doesn't tell.", "Within 0.3 eV of their top, the valence bands have maxima at the zone-boundary point k = (0, 1, 0.5) (one valley). Here k is in the reciprocal axes of the conventional cell. Valleys with a barrier of under 15 meV between them count as one.", "The highest power factor is sought among the dopings of 10¹⁷ to 10²¹ per cm³ that give the coefficient the carriers' own sign, and leave the Fermi level within 0.5 eV of the gap. At 300, 600 and 900 K it is still rising at one of those limits. At 300 K its coefficient is under 100 μV/K in size, so the carriers' own conduction of heat would leave a poor thermoelectric."]}, "run_times": {"this_property": ["r²SCAN+SOC single point with band energies, 3 runs (13 atoms, 80 k-points): from 9 s (bands at 12 k-points) to 16 s (bands at 44 k-points) on 16 vCPUs (Intel Xeon), summing to 39 s.", "Gaussian-process model of a hybrid's correction to the bands, 3 runs: 1 s each on 4 vCPUs (AMD EPYC), summing to 3 s.", "HSE06+SOC single point with band energies, 2 runs (13 atoms, 54 k-points, light settings): 5.0 min (bands at 14 k-points) and 8.5 min (bands at 18 k-points) on 16 vCPUs (Intel Xeon).", "BoltzTraP2, band interpolation and Boltzmann transport (13 atoms, 9 bands, 55 irreducible k-points): 3 s on 4 vCPUs (AMD EPYC).", "BoltzTraP2, band interpolation and search for valleys (13 atoms, 9 bands, 55 irreducible k-points): 2 s on 4 vCPUs (AMD EPYC).", "Together these used 3.8 vCPU-hours."]}}